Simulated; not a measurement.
{"formula": "SrAgSeF", "space_group": "P4/nmm", "property": "surface energy and band edges", "of": {"face": "(1 0 1)", "termination": "Sr, with AgF at 0.56 Å beneath it as cut"}, "method": {"name": "r²SCAN on a slab, with HSE06 for the band edges that are marked so", "program": "dft", "known_error": "In our tests on ten faces, ionisation energies were on average 0.4 eV off in HSE06 and 0.8 in r²SCAN, and up to 1.1 and 1.7 too low (MgO), and seven faces' affinities 0.3 and 0.4 eV off on average, and up to 0.9 and 1.2; the surface energy is untested."}, "notes": ["The band edges are the crystal's own, and leave out the face's states in the gap.", "The cut breaks 9.4 Sr–Se (3.28 Å), 4.7 Ag–Se (2.78 Å) and 4.7 Sr–F (2.49 Å) bonds per nm², besides 4.7 Ag–Ag (2.94 Å) contacts, for the two new faces together.", "The slab is bare and stoichiometric. A learned potential (PET-OMat) chose its cut and starting positions, from which r²SCAN relaxed it, with its middle held. A reconstruction may have been missed.", "The remaining notes are on the crystal's structure and ground state.", "r²SCAN puts Cu's and Ag's filled d levels too high, so such a compound's gap is typically 0.6 to 1.1 eV too narrow, and can close."], "structure": {"origin_choice": 2, "cell": {"a": 4.159, "c": 9.329}, "sites": [["Ag", "2a", 0.75, 0.25, 0], ["Sr", "2c", 0.25, 0.25, 0.3523], ["Se", "2c", 0.25, 0.25, 0.8025], ["F", "2b", 0.75, 0.25, 0.5]], "relaxed_in": "r²SCAN", "starting_structure": "a calculated one, made by putting other elements into a structure from the Materials Project or the Crystallography Open Database and relaxing it with the learned potential PET-OMat", "slab": {"atoms": 40, "thickness_A": 19.0, "surface_cell": {"a": 4.16, "b": 10.21, "gamma": 90.0}}}, "values": {"surface_energy_J_per_m2": 0.67, "ionisation_energy_eV": 3.44, "electron_affinity_eV": 1.89, "ionisation_energy_hse06_eV": 3.76, "electron_affinity_hse06_eV": 1.7, "gap_at_face_eV": 1.16, "filled_surface_states_above_valence_top_eV": 0.39, "tensile_surface_stress_averaged_over_directions_N_per_m": -0.2, "outer_atoms_move_out_from_slab_middle_A": {"Sr": -0.28}}, "ground_state": {"method": "r²SCAN", "program": "dft", "energy_above_hull_meV_per_atom": 0, "magnetic_order": "none"}, "notes_on_the_results": {"notes": ["Another cut of this face gives 0.68 J/m²."]}, "run_times": {"this_property": ["The learned potential PET-OMat, first guess at the structure, which DFT may not use (8 atoms): 9 s on 4 vCPUs (AMD EPYC).", "The learned potential PET-OMat, screening and relaxations of candidate slabs, 3 runs (at most 128 atoms): from 43 s (1 face) to 3.6 min (12 faces) on 16 vCPUs (AMD EPYC), summing to 5.0 min.", "r²SCAN relaxation in a fixed cell, 8 runs (cell with vacuum): from 17 s (24 atoms, 8 k-points, 5 steps) to 41 s (40 atoms, 18 k-points, 6 steps) on 16 vCPUs (AMD EPYC), summing to 3.6 min.", "r²SCAN single point, 11 runs: from 5 s (8 atoms, 80 k-points) to 54 s (32 atoms, 16 k-points, cell with vacuum) on 4 vCPUs (AMD EPYC), summing to 4.3 min.", "r²SCAN single point, 5 runs (cell with vacuum): from 13 s (24 atoms, 21 k-points) to 33 s (48 atoms, 10 k-points) on 16 vCPUs (AMD EPYC), summing to 1.9 min.", "r²SCAN single point with band energies, 4 runs (cell with vacuum): from 46 s (40 atoms, 10 k-points, bands at 21 k-points) to 68 s (48 atoms, 16 k-points, bands at 28 k-points) on 16 vCPUs (AMD EPYC), summing to 3.8 min.", "r²SCAN single point with band energies, 2 runs (8 atoms, bands at 1 k-point): 6 s (64 k-points) and 6 s (75 k-points) on 4 vCPUs (AMD EPYC).", "HSE06 single point (8 atoms, 64 k-points): 20 s on 16 vCPUs (Intel Xeon).", "HSE06 single point, 4 runs (cell with vacuum): from 42 s (32 atoms, 3 k-points) to 77 s (24 atoms, 8 k-points) on 16 vCPUs (AMD EPYC), summing to 3.7 min.", "Together these used 5.2 vCPU-hours.", "These runs were for 4 cuts of its faces together."]}}